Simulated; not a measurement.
{"formula": "Sc2WMn3", "space_group": "C2/m", "property": "plasma frequency and Fermi velocity", "method": {"name": "r²SCAN", "program": "The DFT code and BoltzTraP2 26.3.1", "known_error": "In our tests on 28 metals, its plasma frequencies missed the measured ones by 13% in the median and were mostly too high, most of all in the magnets Fe and FeSn, at 1.7 and 2.6 times the measured."}, "notes": ["BoltzTraP2 interpolated the bands from 763 irreducible k-points. The sums over the Fermi surface are at 300 K, without spin–orbit coupling. The plasma frequency is Drude's, unscreened. All electrons are taken to have one mean free path λ, which isn't calculated. Correlations that make electrons heavier are left out.", "These are the figures of the magnetic order that is given, and can change much with that order.", "The remaining notes are on the crystal's structure and ground state.", "r²SCAN can give a metal moments that are too large, or that the real one lacks, and can choose the wrong order.", "r²SCAN's large moments on Mn made several metals' volumes over 5% too large in our tests."], "caution": "The crystal's structure or ground state is in some doubt; see the notes after the results.", "structure": {"cell": {"a": 9.075, "b": 5.211, "c": 5.137, "beta": 124.13}, "sites": [["Sc", "4i", 0.3746, 0, 0.6264], ["W", "2a", 0, 0, 0], ["Mn", "2c", 0, 0, 0.5], ["Mn", "4e", 0.25, 0.25, 0]], "relaxed_in": "r²SCAN", "starting_structure": "a calculated one from the Alexandria database"}, "values": {"plasma_frequency_eV": 1.53, "rms_fermi_velocity_1e5_m_per_s": 1.24, "resistivity_times_mean_free_path_1e-16_ohm_m2": 29.5, "lowest_plasma_frequency_eV": 1.29, "highest_plasma_frequency_eV": 1.79, "resistivity_times_mean_free_path_along_best_axis_1e-16_ohm_m2": 23.4, "resistivity_times_mean_free_path_along_worst_axis_1e-16_ohm_m2": 38.0}, "ground_state": {"method": "r²SCAN", "program": "dft", "energy_above_hull_meV_per_atom": 110, "magnetic_order": "antiferromagnetic"}, "notes_on_the_results": {"notes": ["The plasma frequency is 1.79 eV at 10° from c, 1.47 at 10° from the normal to the bc plane and 1.29 along b, with a root mean square of 1.53. On their own k-mesh, these sums have 0.97 states per eV and atom at the Fermi level.", "The resistivity times λ is 23.4 × 10⁻¹⁶ Ω m² at 9° from c, 30.7 at 9° from the normal to the bc plane and 38.0 along b, with a harmonic mean of 29.5.", "The remaining notes are on the crystal's structure and ground state.", "A non-collinear magnetic order, of which none was calculated, is likely to be lower.", "In its magnetic order, a distortion shifts atoms by up to 0.06 Å, which is averaged out in the structure that is given."]}, "run_times": {"this_property": ["r²SCAN single point with band energies, 6 runs (12 atoms, 500 k-points, spin-polarised): from 48 s (bands at 112 k-points) to 1.7 min (bands at 320 k-points) on 16 vCPUs (AMD EPYC), summing to 7.0 min.", "BoltzTraP2, band interpolation and Boltzmann transport, 3 runs (12 atoms, 22 bands): from 5 s (112 irreducible k-points) to 8 s (763 irreducible k-points) on 4 vCPUs (AMD EPYC), summing to 19 s.", "Together these used 1.9 vCPU-hours."]}}